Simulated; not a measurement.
{"formula": "Tm2Ni2Al", "space_group": "Immm", "property": "phonon spectrum", "method": {"name": "harmonic phonons by finite displacements in r²SCAN", "program": "Our DFT code for the forces and phonopy 4.13 for the interpolation, with our own scripts for the force constants and sums", "known_error": "In our tests on crystals that r²SCAN makes metals without moments, the entropy at 298 K was typically 2% from the measured one and at worst 13% too low (13 crystals), the highest optical frequency at Γ, without any longitudinal shift, typically 4% and at worst 14% (14), and the zone's boundary wasn't tested."}, "notes": ["The force constants are from frozen waves at 12 distinct wavevectors, on a superlattice that is at least 13 Å across.", "The electrons are smeared by 0.15 eV, which weakens any anomaly that comes from the Fermi surface.", "The sums over the modes are given whether or not the crystal survives to each temperature, and leave out anharmonicity, thermal expansion and the electrons' part.", "The sums also lack the part of the 4f electrons that are held in the core.", "The k-points can move a metal's low modes far: in our tests a denser mesh raised one by half in one metal, and made a large imaginary one real in another.", "An instability that the Fermi surface causes between the calculated wavevectors could be missed, as could a weak one to a uniform strain.", "The Debye temperature is that of a Debye spectrum with the same mean frequency, and can lie far from the usual one, which rests on the sound waves.", "The dispersion's lines are in the reciprocal axes of the conventional cell, and run from Γ up to the wave that doubles the primitive cell. A point with * is interpolated, which is least sure for the lowest branches, and can make a real mode imaginary.", "Wavevectors q are in the reciprocal axes of the conventional cell.", "Our tests of these vibrations against measurement had no crystal with a partly filled 4f shell in the core.", "The remaining notes are on the crystal's structure and ground state.", "Tm is calculated as trivalent, with its 4f electrons held in the core, so their moment and levels are left out. Its PAW file is pslibrary's, regenerated with an added f projector that was set by agreement with VASP."], "values": {"has_imaginary_modes": false, "highest_frequency_cm-1": 318, "optical_frequencies_at_gamma_cm-1": [106, 112, 119, 126, 127, 128, 156, 161, 187, 230, 289, 315], "frequencies_at_zone_boundary_cm-1": {"q = (0, 0, 1)": [62, 70, 78, 84, 98, 116, 125, 130, 135, 148, 154, 186, 230, 288, 316], "q = (1/2, 1/2, 0)": [62, 69, 78, 101, 108, 119, 120, 123, 149, 165, 168, 174, 224, 294, 309], "q = (1/2, 0, 1/2)": [63, 76, 91, 101, 103, 107, 117, 134, 157, 167, 173, 179, 228, 290, 315], "q = (0, 1/2, 1/2)": [67, 81, 83, 84, 99, 106, 128, 139, 142, 144, 146, 181, 236, 287, 314]}, "dispersion_cm-1": {"(ζ, 0, 0)": {"ζ = 0": [0, 0, 0, 106, 112, 119, 126, 127, 128, 156, 161, 187, 230, 289, 315], "ζ = 1/4*": [43, 53, 71, 97, 110, 118, 120, 125, 138, 158, 167, 183, 223, 289, 317], "ζ = 1/2": [71, 80, 85, 93, 106, 112, 120, 129, 155, 162, 175, 180, 215, 290, 315], "ζ = 3/4*": [64, 83, 83, 91, 97, 116, 123, 134, 147, 154, 160, 179, 224, 288, 318], "ζ = 1": [62, 70, 78, 84, 98, 116, 125, 130, 135, 148, 154, 186, 230, 288, 316]}, "(0, ζ, 0)": {"ζ = 0": [0, 0, 0, 106, 112, 119, 126, 127, 128, 156, 161, 187, 230, 289, 315], "ζ = 1/4*": [26, 42, 63, 103, 106, 114, 126, 129, 134, 152, 154, 185, 231, 288, 315], "ζ = 1/2": [55, 75, 89, 91, 95, 108, 130, 136, 140, 144, 144, 181, 232, 288, 314], "ζ = 3/4*": [67, 71, 80, 94, 94, 126, 128, 130, 130, 146, 148, 183, 231, 288, 315], "ζ = 1": [62, 70, 78, 84, 98, 116, 125, 130, 135, 148, 154, 186, 230, 288, 316]}, "(0, 0, ζ)": {"ζ = 0": [0, 0, 0, 106, 112, 119, 126, 127, 128, 156, 161, 187, 230, 289, 315], "ζ = 1/4*": [17, 22, 40, 99, 111, 115, 127, 128, 131, 155, 159, 187, 230, 288, 316], "ζ = 1/2": [36, 41, 76, 92, 106, 106, 123, 132, 133, 153, 155, 187, 230, 287, 316], "ζ = 3/4*": [56, 56, 81, 94, 101, 111, 119, 133, 135, 150, 154, 186, 230, 288, 316], "ζ = 1": [62, 70, 78, 84, 98, 116, 125, 130, 135, 148, 154, 186, 230, 288, 316]}}, "density_of_states": {"bin_width_cm-1": 20, "percent_of_modes": [0, 1, 3, 11, 11, 16, 13, 13, 9, 3, 0, 6, 0, 0, 7, 7]}, "mean_frequency_cm-1": 150, "mean_frequency_by_element_cm-1": {"Tm": 94, "Ni": 147, "Al": 265}, "debye_temperature_of_the_mean_frequency_K": 287, "widest_gap_cm-1": 51, "branch_groups": [{"branches": 12, "range_cm-1": [0, 187], "kinetic_energy_percent": {"Tm": 49, "Ni": 49}}, {"branches": 1, "range_cm-1": [215, 236], "kinetic_energy_percent": {"Al": 95}}, {"branches": 1, "range_cm-1": [287, 294], "kinetic_energy_percent": {"Al": 93}}, {"branches": 1, "range_cm-1": [309, 318], "kinetic_energy_percent": {"Al": 90}}], "zero_point_energy_meV_per_atom": 27.8, "vibrational_free_energy_meV_per_atom": {"50 K": 27, "100 K": 22, "200 K": 1, "298 K": -32, "600 K": -177, "1000 K": -427}, "vibrational_entropy_J_per_K_mol_atoms": {"50 K": 4.4, "100 K": 13.6, "200 K": 27.5, "298 K": 36.7, "600 K": 53.7, "1000 K": 66.3}, "isochoric_heat_capacity_J_per_K_mol_atoms": {"50 K": 8.9, "100 K": 17.2, "200 K": 22.3, "298 K": 23.7, "600 K": 24.6, "1000 K": 24.8}, "isochoric_specific_heat_at_298_K_J_per_g_K": 0.245, "mean_on_site_force_constant_N_per_m": {"Tm": 98, "Ni": 79, "Al": 117}, "rms_displacement_along_one_axis_at_298_K_Å": {"Tm": 0.085, "Ni": 0.091, "Al": 0.083}, "rms_displacement_along_one_axis_at_0_K_Å": {"Tm": 0.034, "Ni": 0.046, "Al": 0.051}, "rms_displacement_by_axis_at_298_K_Å": {"Tm": {"a": 0.09, "b": 0.08, "c": 0.085}, "Ni": {"a": 0.083, "b": 0.092, "c": 0.098}, "Al": {"a": 0.076, "b": 0.078, "c": 0.093}}}, "structure": {"cell": {"a": 4.124, "b": 5.306, "c": 8.128}, "sites": [["Tm", "4i", 0, 0, 0.2976], ["Ni", "4g", 0, 0.267, 0], ["Al", "2b", 0, 0.5, 0.5]], "relaxed_in": "r²SCAN", "starting_structure": "a calculated one from the Materials Project"}, "ground_state": {"method": "r²SCAN", "program": "our DFT code", "energy_above_hull_meV_per_atom": 0, "magnetic_order_without_4f_moments": "none"}, "notes_on_the_results": {"notes": ["The zone's boundary is listed only where a wave doubles the cell. The softest mode there has 100% of its kinetic energy on Tm, and moves the atoms mostly along a. Tm moves furthest."]}, "run_times": {"this_property": ["Our DFT code, r²SCAN single point (5 atoms, 1,152 k-points): 37 s on 4 vCPUs (Intel Xeon).", "Our DFT code, r²SCAN single point, 54 runs: from 20 s (10 atoms, 576 k-points) to 4.2 min (20 atoms, 288 k-points) on 16 vCPUs, summing to 88 min.", "phonopy, phonon spectrum and thermal properties from given force constants (5 atoms): 1 s on 4 vCPUs (AMD EPYC).", "phonopy, phonon density of states from given force constants (5 atoms): 2 s on 4 vCPUs (AMD EPYC).", "phonopy, phonon dispersion from given force constants (5 atoms): 2 s on 4 vCPUs (AMD EPYC).", "Together these used 24 vCPU-hours."]}}